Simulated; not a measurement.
{"formula": "HfRh4Zn2Al", "space_group": "P4/mmm", "property": "electron–phonon coupling and superconductivity", "method": {"name": "Harmonic phonons and their coupling to the electrons by linear response in PBEsol, with spin–orbit coupling, and then the isotropic Eliashberg equations, with an assumed μ* of 0.13, the conventional value (arXiv:cond-mat/9604124), which we take at the phonons' root mean square energy", "program": "dft", "known_error": "In our tests on 11 heavy superconductors it gave 0.4 to 3.4 times the measured transition temperatures, and typically 0.8 times."}, "notes": ["The mesh of phonons stands for a supercell 12 Å wide. The electrons' smearing of 0.4 eV, with which the phonons were calculated, can hide a weak charge-density wave. For the sums over the Fermi surface, the phonons and their coupling were interpolated onto a much denser mesh.", "A transition temperature of zero means that none was found down to 0.1 K.", "It's in PBEsol since we don't run r²SCAN's linear response with spin–orbit coupling."], "caution": "Some of these results are doubtful; see the notes after them.", "values": {"electron_phonon_coupling_lambda": 0.11, "lambda_by_the_element_that_moves": {"Hf": 0.02, "Rh": 0.06, "Zn": 0.02, "Al": 0.01}, "three_lowest_branches_share_of_lambda_percent": 28, "most_strongly_coupled_share_of_the_zone_that_gives_half_of_lambda_percent": 37, "superconducting_temperature_K": 0.0, "superconducting_temperature_at_other_mu_star_K": {"0.10": 0, "0.16": 0}, "superconducting_temperature_anisotropic_K": 0.0, "sommerfeld_coefficient_with_phonon_enhancement_mJ_per_K2_per_mol_of_formula_units": 5.1, "states_of_both_spins_at_fermi_level_per_eV_per_atom": 0.24, "plasma_energy_eV": 3.9, "root_mean_square_fermi_speed_1e6_m_per_s": 0.57, "coupling_weighted_logarithmic_mean_phonon_energy_meV": 17, "coupling_weighted_root_mean_square_phonon_energy_meV": 20, "lambda_times_mean_square_phonon_energy_meV2": 44, "phonon_energy_below_which_half_of_lambda_lies_meV": 17, "highest_phonon_energy_meV": 39}, "structure": {"cell": {"a": 4.291, "c": 6.147}, "sites": [["Hf", "1a", 0, 0, 0], ["Rh", "4i", 0, 0.5, 0.2623], ["Zn", "1b", 0, 0, 0.5], ["Zn", "1c", 0.5, 0.5, 0], ["Al", "1d", 0.5, 0.5, 0.5]], "relaxed_in": "r²SCAN", "starting_structure": "a calculated one from the Open Quantum Materials Database"}, "ground_state": {"method": "r²SCAN", "program": "dft", "energy_above_hull_meV_per_atom": 0, "magnetic_order": "none"}, "notes_on_the_results": {"notes": ["The values aren't for the structure given, but for the one to which it relaxes again in PBEsol without spin–orbit coupling, where its volume is 1.2% smaller.", "With an eighth of the points on the mesh for the Fermi surface, λ comes out within 1%. The full mesh's density of states is within 3% of the converged one. The phonons' own mesh wasn't refined. At q = (0.5, 0, 0), q = (0.5, 0, 0.5), q = (0.5, 0.5, 0) and q = (0.5, 0.5, 0.5) in the reciprocal axes of the cell that is given, where a distortion would double the primitive cell, the phonons are merely interpolated, so an instability there could be missed."]}, "run_times": {"this_property": ["PBEsol single point, 2 runs (8 atoms): 6 s (96 k-points) and 13 s (768 k-points) on 4 vCPUs (Intel Xeon).", "PBEsol relaxation (8 atoms, 360 k-points, 5 steps): 16 s on 4 vCPUs (Intel Xeon).", "PBEsol+SOC DFPT electron–phonon coupling with its ground state, Boltzmann resistivity and Eliashberg equations (8 atoms, 486 k-points, 18-point q-mesh, 9,216-point fine k- and q-mesh): 41 min on 60 vCPUs (Intel Xeon).", "Together these used 41 vCPU-hours."]}}